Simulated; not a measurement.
{"formula": "Sc4CSe2S", "space_group": "P2/m", "property": "optical response and colour of a metal", "method": {"name": "r²SCAN", "program": "dft", "known_error": "In our tests on 21 metals, its reflectance near 633 nm missed the measured one by 4 percentage points in the median, but by 19 to 28 in copper, TiN and AuAl₂, and in an earlier test by 38 in VN."}, "notes": ["The spectrum is that of independent particles, without local fields or spin–orbit coupling. The free electrons' damping isn't calculated, but taken as 0.1 eV. The transitions between bands are smeared by 0.1 eV, and their lifetimes, which would smooth peaks and dips, are left out.", "A reflectance is a flat surface's at normal incidence, and the colour is that of its mirror reflection in daylight. They and ε are means over polarisations. The film is free-standing and has that mean ε, and the sunlight is AM1.5G. The sphere is far smaller than the wavelength, and a value for a range is a mean over photon energy. The dip is the lowest clear local minimum from 390 to 750 nm, and its place is only rough.", "The lowest plasmon is taken as the first energy at which ε₁ rises through zero with an ε₂ under 2, or under 5 if that zero is sharp. The strongest peak of energy loss can lie far higher. Over 8 eV ε₁ often grazes zero, so the plasmon can be many eV wide, and another zero could have counted. Its energy hasn't been tested against measurement."], "values": {"unscreened_plasma_energy_of_free_electrons_eV": 3.11, "least_unscreened_plasma_energy_over_polarisations_eV": 2.5, "polarisation_of_plasmon_and_onset": "in the direction in which the crystal conducts best", "lowest_plasmon_eV": 18.73, "interband_onset_eV": null, "reflectance_percent": {"450 nm": 30, "550 nm": 29, "633 nm": 26, "650 nm": 26}, "permittivity_at_633_nm": {"ε1": 5.5, "ε2": 5.5}, "dip_in_reflectance": {"wavelength_nm": 700, "reflectance_percent": 24}, "interband_ε2": {"0.5 eV": 32, "0.75 eV": 14, "1 eV": 8.6, "1.25 eV": 5.8, "1.5 eV": 6.0, "2 eV": 5.4, "3 eV": 6.2, "5 eV": 10}, "colour_CIELAB": {"L*": 60, "a*": -4, "b*": -2, "C*": 4}, "sunlight_absorbed_by_an_opaque_piece_percent": 63, "daylight_through_a_10_nm_film_percent": 52, "width_of_hyperbolic_range_eV": 0.06, "absorption_of_a_small_sphere_in_water_um2_per_um3": {"400 to 700 nm": 14, "700 to 1350 nm": 13}, "mean_interband_ε2_from_800_to_2500_nm": 11}, "structure": {"cell": {"a": 6.362, "b": 3.62, "c": 6.499, "beta": 108.69}, "sites": [["Sc", "2m", 0.2316, 0, 0.7888], ["Sc", "2n", 0.2109, 0.5, 0.2045], ["C", "1a", 0, 0, 0], ["Se", "1f", 0, 0.5, 0.5], ["Se", "1g", 0.5, 0, 0.5], ["S", "1e", 0.5, 0.5, 0]], "relaxed_in": "r²SCAN", "starting_structure": "a calculated one from the Alexandria database"}, "ground_state": {"method": "r²SCAN", "program": "dft", "energy_above_hull_meV_per_atom": 8, "magnetic_order": "none"}, "notes_on_the_results": {"notes": ["The free electrons' plasma energy is 3.11 eV (3.4 nearly perpendicular to the bc plane, 3.3 along b and 2.5 at 7° from c). The plasmon is given for light polarised in the direction in which the crystal conducts best. That polarisation's ε₁ first rises through zero at 1.37 eV, but with an ε₂ of 6.7 that is too damped to count as a plasmon. The lowest zero that is sharp, or has little loss, is the plasmon at 18.73 eV.", "Up to 8 eV, the mean ε₂ of the transitions between bands has local peaks of 7.4 at 2.6 eV and 10 at 5.0 eV. For light polarised in the direction in which the crystal conducts best, the ε₂ of the transitions between bands is already over 1 at 0.3 eV, the lowest energy that is looked at, so no onset is given. A clear window, in which it stays under 1 just above the plasmon, is looked for only where the plasmon lies under 5 eV.", "At 633 nm, depending on the polarisation, the reflectance runs from 21 to 31%, a contrast of 10 points.", "Between 0.5 and 5 eV, a small sphere of it in water absorbs with its most prominent peak at 1.44 eV, where its cross-section for each volume is 17 μm² per μm³ and ε is −2.1 + 4.8i for the polarisation that absorbs most. By 5 eV that cross-section has risen further, to 34. The sphere's plasmon needs ε₁ near −3.5 and a small ε₂.", "From 1.11 eV to 1.17 eV the crystal is hyperbolic: ε₁ is negative for one polarisation and positive for another, and in both larger in size than ε₂. The loss matters least at 1.13 eV, where ε is −9.7 + 9.2i along b and 5.1 + 4.7i nearly perpendicular to the ab plane. Its lower end is set by the positive ε₁, and just beyond it ε is 4.5 + 4.7i nearly perpendicular to the ab plane. Its upper end is set by the negative ε₁, and just beyond it ε is −8.1 + 8.1i along b."]}, "run_times": {"this_property": ["r²SCAN single point with independent-particle optics (8 atoms, 420 k-points, 210-point k-mesh for the optics, 107 bands, k·p interpolation between the k-points): 72 s on 4 vCPUs (AMD EPYC)."]}}